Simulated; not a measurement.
{"formula": "Rb2CdP2O7", "space_group": "P2_1/c", "property": "large polarons", "method": {"name": "r²SCAN, by Fröhlich's model and Feynman's solution of it, from the band masses, the Born charges and the vibrations at Γ", "program": "dft", "known_error": "In our tests on six simple semiconductors and halides, the electrons' coupling lay within 20% of the value that follows from measurements in five (listed by Devreese, arXiv:cond-mat/0004497) and was half of it in CuCl (whose measured phonon we took from memory), and holes, edges of d or f bands and compounds of Pb, Bi or Po weren't tested."}, "notes": ["Masses are in electron masses, at the polar phonons' energy from each band edge, and α is the Fröhlich coupling. The model leaves out short-range forces, which can trap a carrier whatever its α.", "Here k is in the reciprocal vectors of the cell that is given.", "The remaining notes are on the crystal's structure and ground state.", "The gap in r²SCAN is typically 20 to 30% too narrow, by our tests."], "structure": {"cell": {"a": 5.391, "b": 9.946, "c": 15.614, "beta": 92.59}, "sites": [["Rb", "4e", 0.2152, 0.1553, 0.0749], ["Rb", "4e", 0.2373, 0.0204, 0.389], ["Cd", "4e", 0.2397, 0.1142, 0.8126], ["P", "4e", 0.2607, 0.7249, 0.2733], ["P", "4e", 0.2549, 0.7451, 0.5873], ["O", "4e", 0.016, 0.7037, 0.7876], ["O", "4e", 0.0893, 0.6232, 0.6001], ["O", "4e", 0.162, 0.659, 0.0189], ["O", "4e", 0.2439, 0.6646, 0.1764], ["O", "4e", 0.294, 0.6017, 0.3303], ["O", "4e", 0.4798, 0.6795, 0.782], ["O", "4e", 0.4712, 0.2082, 0.9188]], "relaxed_in": "r²SCAN", "starting_structure": "a calculated one from the Materials Project"}, "values": {"electron_frohlich_coupling": 3.91, "electron_polaron_binding_meV": 152, "electron_polaron_mass_m_e": 1.4, "hole_frohlich_coupling": null, "hole_polaron_binding_meV": null, "hole_polaron_mass_m_e": null, "mean_longitudinal_polar_phonon_meV": 37}, "ground_state": {"method": "r²SCAN", "program": "dft", "energy_above_hull_meV_per_atom": 0, "magnetic_order": "none"}, "notes_on_the_results": {"notes": ["ε∞ is 2.38 and ε₀ is 5.86, and 1/ε∞ − 1/ε₀, as a mean over directions, is 0.249. The longitudinal polar modes that screen most lie between 14 and 143 meV. One mean stands for them only roughly.", "Electrons, at Γ: the conductivity mass is 0.55, and α uses ⟨√m⟩² = 0.55. Summed over the polar modes, α is 3.91, and with a mean phonon of 37 meV the length √(ħ/2mω) is 13.8 Å. The polaron is bound by 152 meV, and its mass is 1.4.", "Holes, at the zone-boundary point k = (0.5, 0, 0): by our interpolation, one of their bands is flat, or curves the other way, in some direction, so no mass is given, and the model isn't applied.", "Each band within 0.12 eV of an edge is calculated out to 0.4 Å⁻¹ from it, and interpolated smoothly between the calculated directions. The conductivity mass is from the carriers' mean squared speed in those bands, by Boltzmann's weights. Their kT is set to two fifths of the phonons' energy, so that a parabolic band's current would be carried at that energy.", "For the coupling and the range of masses, a band is taken as a parabola in each direction, which understates α and the polaron's mass where it flattens further out. Where it doesn't reach the phonons' energy, the parabola is fitted where it comes nearest to that, and is rough. In the coupling, a split-off band counts by its Boltzmann factor at 300 K, or is left out if it's over 0.04 eV away and flat in some direction. A polaron's mass is the conductivity mass times the factor that Feynman's whole solution gives for the ellipsoid that best fits its band."]}, "run_times": {"this_property": ["r²SCAN DFPT Γ-point phonons, permittivity and Born charges with their ground state (48 atoms, 16 k-points, further k-points of its own for the field's response): 7.5 min on 16 vCPUs (Intel Xeon).", "r²SCAN single point with band energies, 2 runs (48 atoms, 16 k-points, bands at 105 k-points): 55 s to 4.5 min each on 16 vCPUs.", "r²SCAN single point with band energies (48 atoms, 16 k-points, bands at 169 k-points): 1.7 min on 16 vCPUs (Intel Xeon).", "Together these used 3.9 vCPU-hours."]}}